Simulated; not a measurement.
{"formula": "SrAl2Se2S2", "space_group": "Cccm", "property": "Bader charges", "method": {"name": "r²SCAN+rVV10, with Bader's analysis of the density", "program": "our DFT code", "known_error": "In our tests on over 100 crystals, our DFT code's and VASP's mean charges of an element differed by 0.01 e in the median, and by about 0.3 e at most, in perchlorates, where our DFT code's match a calculation with all the electrons."}, "notes": ["A Bader charge is not an oxidation state: in a salt it's usually smaller, and in an alloy it also counts how the atoms share the space.", "Our own script averages the atoms' charges, and gives any maximum of the density on a bond between two like atoms of a non-metal or metalloid to those atoms.", "The remaining notes are on the crystal's structure and ground state.", "The gap in r²SCAN+rVV10 is typically 20 to 30% too narrow, by our tests."], "values": {"mean_charges_e": {"Sr": 1.58, "Al": 2.29, "Se": -1.51, "S": -1.58}, "mean_basin_volumes_Å3": {"Sr": 19.8, "Al": 5.5, "Se": 37.1, "S": 33.7}}, "structure": {"cell": {"a": 6.079, "b": 10.658, "c": 10.779}, "sites": [["Sr", "4a", 0, 0, 0.25], ["Al", "8l", 0.0076, 0.2616, 0], ["Se", "8k", 0.25, 0.25, 0.3322], ["S", "8l", 0.231, 0.0893, 0]], "relaxed_in": "r²SCAN+rVV10", "starting_structure": "a calculated one, made by putting other elements into a structure from the Materials Project or the Crystallography Open Database and relaxing it with the learned potential PET-OMat"}, "ground_state": {"method": "r²SCAN+rVV10", "program": "our DFT code", "energy_above_hull_meV_per_atom": 11, "magnetic_order": "none"}, "run_times": {"this_property": ["Our DFT code, r²SCAN+rVV10 single point with Bader charges (14 atoms, 108 k-points): 34 s on 4 vCPUs (AMD EPYC)."]}}